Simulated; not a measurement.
{"formula": "Hf4InAsN2", "space_group": "P-6m2", "property": "relaxed structure and formation energy", "method": {"name": "r²SCAN", "program": "dft", "known_error": "On compounds other than oxides and halides in our tests, it missed measured formation enthalpies by 0.06 eV per atom and volumes by 1.6% on average. Its competing phases and elements may have used any of our builds. Put on one zero, their energies agreed within 0.13 meV per atom in nine of ten, but about one magnetic run in fifty ended in another state."}, "notes": ["A learned potential took the relaxation's first steps, and DFT finished it. No distortion of lower symmetry was looked for, except any that an order of spins or orbitals brings, so the crystal may be unstable against one.", "The values with spin–orbit coupling rest on a further run, with no atom moved. All the others leave it out.", "The hull is built from a list of measured and predicted phases of these elements, in the same method. Most of those were relaxed by a learned potential and then loosely by DFT, which in a few left the potential's cell as it was.", "In our tests the cohesive energies of 22 transition metals missed by 0.4 eV per atom on average, and a compound carries its elements' errors in proportion.", "The states at the Fermi level are averaged over about 0.1 eV.", "A label such as Hf1 counts that element's sites, in the structure's order.", "Our list of phases has no other structure of this formula, so none was compared."], "structure": {"cell": {"a": 3.323, "c": 13.413}, "sites": [["Hf", "2g", 0, 0, 0.361], ["Hf", "2h", "1/3", "2/3", 0.18], ["In", "1a", 0, 0, 0], ["As", "1d", "1/3", "2/3", 0.5], ["N", "2i", "2/3", "1/3", 0.2687]], "relaxed_in": "r²SCAN", "before_relaxation": {"source": "a calculated one from the Open Quantum Materials Database", "space_group": "P-6m2", "cell": {"a": 3.324, "c": 13.456}, "sites": [["Hf", "2g", 0, 0, 0.3597], ["Hf", "2h", "1/3", "2/3", 0.1792], ["In", "1a", 0, 0, 0], ["As", "1d", "1/3", "2/3", 0.5], ["N", "2i", "2/3", "1/3", 0.2668]]}}, "values": {"formation_energy_eV_per_atom": -1.256, "energy_above_hull_meV_per_atom": 79, "cohesive_energy_eV_per_atom": 6.29, "band_gap_eV": 0.0, "states_at_fermi_level_per_eV_per_atom": 0.32, "unenhanced_sommerfeld_coefficient_mJ_per_K2_per_mol_of_atoms": 0.76, "density_g_per_cm3": 12.06, "volume_Å3_per_atom": 16.04, "magnetic_order": "none", "formation_energy_with_spin_orbit_eV_per_atom": -1.256, "band_gap_with_spin_orbit_eV": 0.0, "states_at_fermi_level_with_spin_orbit_per_eV_per_atom": 0.32, "dimensions_of_bonding": 3, "is_polar": false, "nearest_neighbours_Å": {"Hf–N": 2.26, "Hf–As": 2.67, "Hf–In": 3.08}, "neighbours": {"Hf1": "3 N at 2.28 Å, 3 As at 2.67 Å and 10 Hf (3 at 3.09, 6 at 3.32 and 1 at 3.73 Å) [HfN₃As₃ octahedron, angles 77 to 94°]", "Hf2": "3 N at 2.26 Å, 3 In at 3.08 Å and 9 Hf (3 at 3.09 and 6 at 3.32 Å)", "In": "6 Hf at 3.08 Å and 6 In at 3.32 Å [anticuboctahedron]", "As": "6 Hf at 2.67 Å", "N": "6 Hf (3 at 2.26 and 3 at 2.28 Å)"}, "lowest_mixture_of_other_formulas": [{"formula": "Hf2InN", "space_group": "P6_3/mmc", "share_of_atoms": 0.5, "formation_energy_eV_per_atom": -1.136, "structure_is_by_analogy": true}, {"formula": "HfAs", "space_group": "P6_3/mmc", "share_of_atoms": 0.25, "formation_energy_eV_per_atom": -1.151, "structure_is_from": "the Materials Project"}, {"formula": "HfN", "space_group": "P6_3/mmc", "share_of_atoms": 0.25, "formation_energy_eV_per_atom": -1.918, "structure_is_from": "OQMD"}], "energy_above_that_mixture_meV_per_atom": 79}, "notes_on_the_results": {"notes": ["Through its 3 As and 3 N, Hf1 shares a face with 1 Hf, edges with 9 Hf, and corners with 9 Hf (Hf–N/As–Hf 138 to 179°). Through its 3 N, Hf2 shares edges with 3 Hf, and corners with 9 Hf (Hf–N–Hf 95 to 179°). That count leaves out In.", "The formation energy is relative to hcp Hf, tetragonal In, black As (not its usual form) and N₂ molecules.", "The HfN in the mixture lies 39 meV per atom below a measured form, which is in space group Fm-3m (COD 1539063).", "No lower state came from starting with parallel spins."]}, "run_times": {"relaxation_and_ground_state": ["The learned potential PET-MAD, first guess at the structure, which DFT may not use (8 atoms): 10 s on 4 vCPUs (Intel Xeon).", "r²SCAN single point, 5 runs (8 atoms): from 10 s (363 k-points, light settings) to 21 s (98 k-points, spin-polarised) on 4 vCPUs (AMD EPYC), summing to 84 s.", "r²SCAN relaxation (8 atoms, 363 k-points, 5 steps): 22 s on 4 vCPUs (AMD EPYC).", "r²SCAN relaxation (8 atoms, 900 k-points, 5 steps): 17 s on 16 vCPUs (AMD EPYC).", "r²SCAN single point with band energies (8 atoms, 432 k-points, bands at 150 k-points): 30 s on 4 vCPUs (AMD EPYC).", "r²SCAN single point with density of states (8 atoms, 243 k-points, 1,944-point k-mesh for the density of states): 23 s on 4 vCPUs (AMD EPYC).", "r²SCAN+SOC single point with density of states (8 atoms, 243 k-points, 1,944-point k-mesh for the density of states): 31 s on 16 vCPUs (AMD EPYC).", "Together these used 24 vCPU-minutes."]}}